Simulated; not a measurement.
{"fragment": "SiH3", "formula": "SiH3", "covered_by": "O*, 12 in the cell, or 8.9 a nm²", "face": "Ru(10-15)", "about": "Part of a network of reactions for the thermal atomic layer deposition of Ru on itself. The slab was cut from the crystal at rev-vdW-DF2's lattice (a = 2.711, c = 4.276 Å), and is 7.2 Å thick, with its lowest 50% of atoms held. It has narrow (0001) terraces, between steps of both close-packed sorts. In rev-vdW-DF2's tests of this slab with Cl, CO and an adatom, a finer k-mesh than the energies' moved an energy of adsorption by up to 0.01 eV (0.6%), a wider cell (where the site was the same) by 0.01 eV (0.6%), and more held layers by 0.13 eV (7.0%), where the percentages are of those energies' mean size.", "method": "Plane-wave PAW DFT in our DFT code. rev-vdW-DF2 made the structures and vibrations, from starts that learned potentials proposed, and r²SCAN+rVV10, optB88-vdW and RPBE are single points on those structures. optB88-vdW is close kin to rev-vdW-DF2, so their agreement shows little. RPBE has no dispersion, so it binds large fragments too weakly, to the slab and to each other. A star marks what is adsorbed. Energies are electronic, with no zero-point energy unless they say so. PET-MAD ran with D3 dispersion. The slab is Ru80, with its lowest 40 atoms held, in a cell of 1.35 nm² by 22.5 Å, with a dipole correction. Its k-mesh is 2×2 shifted for structures and 3×3 for energies, which are extrapolated from a Gaussian smearing of 0.2 eV. Each energy had a search for lower electronic states. rev-vdW-DF2's also tested for a magnet, and the other methods have spin only where it found one. In a bond or a structure the slab's atoms are marked (s) and the layer's (l), and z is from the slab's highest atom under the layer alone. Atoms count as bonded within 1.22 times the sum of their covalent radii plus 0.1 Å, and hollows of different stacking aren't told apart. Wavenumbers are with the slab held still, so by the reduced mass the stretch of a bond to one of its atoms is too low, by up to about half where that atom is much the lighter. The layer is held still too, so the stretch of a heavy atom's bond to one of its light atoms can be several times too low. The layer's copies are spectators, and whatever the equation names is added to them. Every structure has that same count, which stay whole on the slab but are arranged anew, and its energy is taken against the layer alone, as its own search arranged it, which needn't be the lowest way. What is added can squeeze the spectators into the rest of a small cell, which can cost more than on a wide face at this coverage. Only a metal atom that is added, bare or in a complex, may bond to spectators, and not if one of its ligands is their like. Any other bond to one counts as another species, and so as another step. Whether such a layer would form, or last at a process's temperature, isn't tested here.", "the_layer_alone_in_rev-vdW-DF2": {"copies_by_their_bonds": {"O to 3 Ru": 8, "O to 2 Ru": 4}}, "known_errors": ["Against 9 binding energies of H, O and small molecules on Ru, Rh and Ir, derived from measurements, the mean absolute error was 0.33 eV (29% of the mean size) in rev-vdW-DF2, 0.49 (43%) in r²SCAN+rVV10, 0.33 (29%) in optB88-vdW and 0.29 (25%) in RPBE. In rev-vdW-DF2, all of them were too strong. RPBE's error is mostly that of NH₃ and two alkanes, which it binds too weakly or not at all. In rev-vdW-DF2, 7 differences between them of over 0.2 eV (0.61 on average) were 25% off, and 100% had the right sign. So rev-vdW-DF2 missed our pass mark (0.2 eV and 25%, with differences under 50% off and 85% right in sign). Trends between faces are barely tested. No measured case had a halogen, a precursor or a large ligand, or was on Mo or a compound.", "That check is of clean faces. Among spectators only two values were checked, water's binding among O on Ru and CO's barrier to burning among O on Rh (with 0.44 of a layer, against the measured 0.5), and the mean absolute error was 0.18 eV (20% of the mean size) in rev-vdW-DF2, 0.33 (37%) in r²SCAN+rVV10, 0.18 (21%) in optB88-vdW and 0.27 (30%) in RPBE. These are too few for a pass.", "A lower arrangement may exist. A fragment that is no step's reactant has seldom had such a start.", "Of 161 random states and tops on covered faces, a search twice as long from another seed found one lower by over 0.1 eV for 29 (18%), by 1.12 eV at most, and only a higher one for 25. It found one for 1 of the 2 that had none.", "In 14 random cases with no spin in the narrower cells, VASP's r²SCAN+rVV10 gave the saddles' heights over their two ends within 0.008 eV of this program's on average (1.0% of their mean size), and 0.04 eV at worst."], "search": "The learned potential PET-MAD relaxed 64 starts, and then 32 changes to the lowest. Some were set aside, as it bonded to a spectator (17 starts); it broke up (7 starts). Another learned potential relaxed the lowest again. DFT relaxed 4 of the proposed structures.", "reaction": "SiH4(g) → SiH3* + 0.5 H2(g)", "its_energy_eV": {"covered": {"rev-vdW-DF2": -1.87, "r²SCAN+rVV10": -2.22, "optB88-vdW": -1.63, "RPBE": -0.93, "range": "1.29 eV, 78% of their mean size (0.59 eV without RPBE)", "signs": "agree"}, "clean": {"rev-vdW-DF2": -2.43, "r²SCAN+rVV10": -2.77, "optB88-vdW": -2.26, "RPBE": -1.87}}, "rise_from_the_clean_face_eV": {"rev-vdW-DF2": 0.57, "r²SCAN+rVV10": 0.55, "optB88-vdW": 0.63, "RPBE": 0.94, "range": "0.39 eV, 58% of their mean size (0.08 eV without RPBE)", "signs": "agree"}, "in_rev-vdW-DF2": {"bonded": "Si to 5 Ru; H to 1 Ru (×2)", "bonded_on_the_clean_face": "Si to 3 Ru; H to 1 Ru (×2)", "bonds_to_the_slab_Å": {"Si1–Ru(s)": [2.43, 2.48, 2.49, 2.77, 2.81], "H2–Ru(s)": [1.71], "H4–Ru(s)": [1.74]}, "own_bonds_Å": {"Si1–H2": 1.74, "Si1–H3": 1.49, "Si1–H4": 1.69}, "bader_charge_e": 0.23, "bader_charges_e": {"Si1": 1.6, "H2": -0.37, "H3": -0.57, "H4": -0.43}, "work_function_eV": {"the_layer_alone": 6.38, "with_it": 6.09}, "wavenumbers_cm-1": "175 248 298 413 458 604 662 1043 1231 1537 1647 2157", "to_the_nearest_spectators_Å": ["H4–O(l) 2.59", "H2–O(l) 2.69", "H2–O(l) 2.87"], "structure_Å": "Si1 0.00 0.00 0.59; H2 -1.35 1.09 0.65; H3 -0.31 -0.74 1.84; H4 0.91 1.22 1.32; Ru(s) 0.63 -0.29 -1.74; Ru(s) -1.46 -1.84 -0.96; Ru(s) -1.68 0.88 -1.01; Ru(s) 2.32 -1.39 -0.02; Ru(s) 2.04 1.29 0.01; O(l) 3.03 2.68 1.06; O(l) -3.92 0.59 1.28; O(l) -3.07 3.38 0.84"}, "doubts": ["Some of these results are doubtful; see the notes after them."], "notes_on_the_results": {"doubts": ["In rev-vdW-DF2 3 of 5 starts of SiH3* on the clean face didn't stay as they were. The lowest of those became SiH* + 2 H*, 0.84 eV below the given state, which may be short-lived."]}, "run_times": ["a search for a fragment's layers with the learned potential PET-MAD (112 atoms): 3,385 s on 16 vCPUs (AMD EPYC).", "anneals by molecular dynamics, and relaxations with a learned potential, and not DFT (92 atoms): 122 s on one shared H100.", "relaxations with a learned potential, and not DFT, 2 runs (92 to 96 atoms): 2 s each on one shared H100.", "rev-vdW-DF2 relaxation of a slab in our DFT code, 9 runs (92 to 96 atoms): 61 to 305 s each on 16 vCPUs (AMD EPYC, Intel Xeon).", "rev-vdW-DF2 single point on a slab in our DFT code, with a search for lower electronic states, 3 runs (92 to 96 atoms): 49 to 1,173 s each on 16 vCPUs (AMD EPYC, Intel Xeon).", "a search for a fragment's poses with the learned potential PET-MAD (84 atoms): 316 s on 16 vCPUs (Intel Xeon).", "a search for a fragment's poses among spectators with the learned potential PET-MAD (96 atoms): 384 s on 16 vCPUs (Intel Xeon).", "r²SCAN+rVV10 single point on a slab in our DFT code, with a search for lower electronic states, 2 runs (92 to 96 atoms): 283 to 301 s each on 16 vCPUs (AMD EPYC).", "optB88-vdW single point on a slab in our DFT code, with a search for lower electronic states, 2 runs (92 to 96 atoms): 114 to 212 s each on 16 vCPUs (AMD EPYC, Intel Xeon).", "RPBE single point on a slab in our DFT code, with a search for lower electronic states, 2 runs (92 to 96 atoms): 77 to 83 s each on 16 vCPUs (AMD EPYC).", "rev-vdW-DF2 force constants of an adsorbate by finite differences in our DFT code (96 atoms): 1,188 s on 16 vCPUs (Intel Xeon)."]}